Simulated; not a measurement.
{"step": "AlHF* → AlF* + H*", "face": "W(110)", "about": "Part of a network of reactions for the thermal atomic layer deposition of W on itself. The slab was cut from the crystal at rev-vdW-DF2's lattice (a = 3.172 Å), and is 6.7 Å thick, with its lowest 50% of atoms held. In rev-vdW-DF2's tests of this slab with Cl, CO and an adatom, a finer k-mesh than the energies' moved an energy of adsorption by up to 0.04 eV (2.1%), a wider cell (where the site was the same) by 0.010 eV (0.5%), and more held layers by 0.02 eV (0.8%), where the percentages are of those energies' mean size.", "method": "Plane-wave PAW DFT in our DFT code. rev-vdW-DF2 made the structures and vibrations, from starts that learned potentials proposed, and r²SCAN+rVV10, optB88-vdW and RPBE are single points on those structures. optB88-vdW is close kin to rev-vdW-DF2, so their agreement shows little, and RPBE has no dispersion, so it binds large fragments too weakly. A star marks what is adsorbed. Each fragment is alone in its cell on a clean face, where a film that grows is crowded and rough. Energies are electronic, with no zero-point energy unless they say so. The slab is W64, with its lowest 32 atoms held, in a cell of 1.14 nm² by 22.5 Å, with a dipole correction. Its k-mesh is 3×3 for structures and 3×3 for energies, which are extrapolated from a Gaussian smearing of 0.2 eV. Each energy had a search for lower electronic states. rev-vdW-DF2's also tested for a magnet, and the other methods have spin only where it found one. Wavenumbers are with the slab held still, so by the reduced mass the stretch of a bond to one of its atoms is too low, by up to about half where that atom is much the lighter. Reactants and products are each at their lowest found, and apart, from runs that aren't among those timed here. Atoms count as bonded within 1.22 times the sum of their covalent radii plus 0.1 Å, and hollows of different stacking aren't told apart.", "search": "The learned potential PET-MAD began 18 scans and 40 guesses with the bonds half made, and refined the lowest, which it also tried at 24 other places. Another learned potential climbed from 32 copies of the lowest tops. DFT tried 2 of the lowest paths, and a lower one may exist. Moves between sites and conformers are taken to be faster than the step. One calculator jumped between all these structures, which is the likely cause of any warning on its trajectory's energy.", "known_errors": ["Against 15 barriers of small molecules on Ru, Rh, Ir and NiAl, derived from measurements (three are those of functionals that match molecular beams, one of them RPBE), the mean absolute error was 0.41 eV (46% of the mean size) in rev-vdW-DF2, 0.50 (55%) in r²SCAN+rVV10, 0.35 (39%) in optB88-vdW and 0.16 (18%) in RPBE. On average rev-vdW-DF2 put the 7 from the gas 0.56 eV (77%) too low, the 5 splittings on the surface 0.29 eV (31%) too low and the 3 recombinations 0.28 eV (22%) too high. In rev-vdW-DF2, 29 differences between them of over 0.2 eV (0.87 on average) were 58% off, and 86% had the right sign. So rev-vdW-DF2 missed our pass mark (0.2 eV and 25%, with differences under 50% off and 85% right in sign). RPBE met it. Trends between faces are barely tested. No measured case had a halogen, a precursor or a large ligand, or was on Mo or a silicide.", "In all 26 whole reactions that were checked against tabulated enthalpies (of metal halides, carbonyls and RuO₄), all four methods put the way from the gaseous precursor to the film too far uphill, by a mean 1.6 to 1.9 eV a molecule (47% to 57% of the mean size). Their spread doesn't show this error, and how it's shared among the steps is unknown.", "A random 162 steps were searched again on PET-MAD alone, about three times as hard and from another seed. In rev-vdW-DF2 its top was over 0.1 eV lower (about 14% of a typical barrier) in 24, and that much higher in 11. Only 10 of the lower ones were converged saddles that lead to the products, and those were at most 0.5 eV lower.", "As a test of the program alone, VASP made r²SCAN+rVV10 single points on the same structures for 1099 steps of smaller fragments without spin. Its barriers differed from our DFT code's by a mean 0.004 eV (0.6% of their mean size), and by at most 0.03."], "outcome": "The top is a saddle that was converged on DFT's forces, with a negative curvature along its mode. DFT relaxations from its two sides gave the structures before and after it. Those could stop at 0.05 eV/Å, so either may be a shelf and no true minimum.", "top_above_the_reactants_eV": {"rev-vdW-DF2": 0.06, "r²SCAN+rVV10": 0.05, "optB88-vdW": 0.09, "RPBE": 0.07, "range": "0.04 eV, of values near zero (0.04 eV without RPBE)"}, "reaction_energy_eV": {"rev-vdW-DF2": -0.16, "r²SCAN+rVV10": -0.21, "optB88-vdW": -0.13, "RPBE": -0.16, "range": "0.08 eV, 48% of their mean size (0.08 eV without RPBE)", "signs": "agree"}, "rates": {"about": "By transition-state theory, at kT/h over the highest in free energy of the top and the two sides, with no tunnelling, diffusion or count of equivalent paths. Where two fragments meet, a constant is per site, and is to be multiplied by both coverages. The adsorbate's atoms vibrate harmonically on a rigid slab, with imaginary modes and those under 50 cm⁻¹ raised to that, which understates the entropy of what is loosely bound.", "°C": [200, 300, 400], "forward": {"rev-vdW-DF2_zero_point_change_to_the_top_eV": -0.06, "rev-vdW-DF2_prefactor_over_the_top_at_300_°C_per_s": "8.0e+12", "log10_rate_constant_per_s": {"rev-vdW-DF2": [12.8, 12.9, 12.9], "r²SCAN+rVV10": [12.9, 13.0, 13.0], "optB88-vdW": [12.6, 12.7, 12.8], "RPBE": [12.7, 12.8, 12.9], "range": [0.3, 0.3, 0.2], "range_without_RPBE": [0.3, 0.3, 0.2]}}, "backward": {"rev-vdW-DF2_zero_point_change_to_the_top_eV": -0.05, "rev-vdW-DF2_prefactor_over_the_top_at_300_°C_per_s": "1.1e+13", "log10_rate_constant_per_s": {"rev-vdW-DF2": [11.1, 11.5, 11.8], "r²SCAN+rVV10": [10.7, 11.1, 11.5], "optB88-vdW": [11.2, 11.6, 11.8], "RPBE": [11.0, 11.4, 11.7], "range": [0.5, 0.5, 0.3], "range_without_RPBE": [0.5, 0.5, 0.3]}}}, "in_rev-vdW-DF2": {"apart": {"AlHF*": "Al to 4 W; H to 1 W", "AlF*": "Al to 4 W", "H*": "H to 3 W"}, "along_the_path": {"before": {"eV_against_the_top_on_the_structures_mesh": -0.07, "parting_Al1–H3_Å": 1.8, "bonded": "Al to 4 W; H to 1 W"}, "top": {"eV_against_the_top_on_the_structures_mesh": 0.0, "parting_Al1–H3_Å": 2.1, "bonded": "Al to 4 W; H to 1 W"}, "after": {"eV_against_the_top_on_the_structures_mesh": -0.22, "parting_Al1–H3_Å": 3.43, "bonded": "Al to 4 W; H to 3 W"}}, "at_the_top": {"bonds_to_the_slab_Å": {"Al1–W(s)": [2.59, 2.66, 2.93, 3.11], "H3–W(s)": [1.82]}, "own_bonds_Å": {"Al1–F2": 1.66}, "bader_charge_e": 0.2, "bader_charges_e": {"Al1": 1.54, "F2": -0.88, "H3": -0.46}, "work_function_eV": {"clean": 5.02, "with_it": 5.46}, "d_band_centre_of_the_bonded_atoms_when_clean_eV": 0.0, "largest_move_of_a_slab_atom_Å": 0.07, "wavenumbers_cm-1": "460i 64 94 134 188 235 373 821 1600", "structure_Å": "Al1 0.00 0.00 2.06; F2 -0.11 0.05 3.72; H3 0.24 2.04 1.60; W(s) -1.04 -1.32 0.00; W(s) -1.97 1.27 0.01; W(s) 1.72 -1.28 0.06; W(s) 0.85 1.35 0.03"}}, "run_times": ["a search for a fragment's poses with the learned potential PET-MAD (67 atoms): 121 s on 16 vCPUs (AMD EPYC).", "a search for a step's saddles with the learned potential PET-MAD (67 atoms): 239 s on 16 vCPUs (Intel Xeon).", "rev-vdW-DF2 search for a saddle and its ends in our DFT code, with the learned potential PET-MAD choosing the steps (67 atoms): 1,848 s on 16 vCPUs (Intel Xeon).", "rev-vdW-DF2 relaxation of a slab in our DFT code (64 atoms): 78 s on 16 vCPUs (Intel Xeon).", "rev-vdW-DF2 single point on a slab in our DFT code, with a search for lower electronic states, 3 runs (64 to 67 atoms): 35 to 1,201 s each on 16 vCPUs (AMD EPYC, Intel Xeon).", "r²SCAN+rVV10 single point on a slab in our DFT code, with a search for lower electronic states, 2 runs (64 to 67 atoms): 196 to 289 s each on 16 vCPUs (Intel Xeon).", "optB88-vdW single point on a slab in our DFT code, with a search for lower electronic states, 2 runs (64 to 67 atoms): 75 to 110 s each on 16 vCPUs (AMD EPYC, Intel Xeon).", "RPBE single point on a slab in our DFT code, with a search for lower electronic states, 2 runs (64 to 67 atoms): 36 to 89 s each on 16 vCPUs (AMD EPYC, Intel Xeon).", "searches for saddles and their ends with a learned potential, and not DFT (67 atoms): 22 s on one shared H100.", "rev-vdW-DF2 force constants of an adsorbate by finite differences in our DFT code (67 atoms): 1,674 s on 16 vCPUs (Intel Xeon)."]}